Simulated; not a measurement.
{"material": "amorphous Si₅₈Y₃₇Al₅ oxynitride with 15% N", "nominal_atomic_percent": {"Al": 1.88, "N": 9.37, "O": 53.11, "Si": 21.76, "Y": 13.88}, "how_its_cells_were_made": "The learned potential PET-MAD-S 1.6 cooled 6 melts of about 98 atoms (starting temperature 3700 to 4300 K) at 82 to 94 K/ps, with its pressure corrected to DFT's, to 45% of their starting temperature, and then to 300 K in a few ps. VASP, in r²SCAN+rVV10 without spin, then relaxed each glass's atoms and volume at 0 K. Springs kept the hot anions from pairing. So fast a quench leaves more disorder than a real glass has, and the composition may really crystallise or unmix.", "cell": "Number 1 of 6. One cell's values scatter about the glass's.", "atoms_in_the_cell": {"Al": 2, "N": 9, "O": 51, "Si": 21, "Y": 13}, "structure": {"method": "A learned potential's quench, last relaxed in r²SCAN+rVV10 by our DFT code.", "cubic_cell_side_angstrom": 10.854, "positions_angstrom": {"Al": [[10.43, 10.06, 1.74], [7.22, 4.01, 8.74]], "N": [[7.68, 4.57, 6.96], [8.86, 2.49, 2.34], [2.99, 4.85, 9.75], [0.83, 9.87, 9.57], [3.78, 1.62, 0.48], [1.0, 5.51, 0.54], [9.06, 10.04, 5.94], [7.99, 2.37, 9.16], [10.3, 2.98, 10.7]], "O": [[6.81, 7.02, 7.93], [9.34, 8.1, 9.6], [6.14, 2.55, 1.74], [7.29, 4.86, 3.4], [7.43, 0.95, 4.49], [5.53, 5.79, 5.68], [3.83, 2.1, 3.08], [0.46, 8.32, 7.26], [7.73, 7.06, 5.57], [4.53, 8.08, 9.64], [4.72, 10.85, 4.39], [5.89, 10.46, 2.02], [9.31, 1.95, 5.82], [4.88, 8.38, 3.47], [5.78, 5.84, 1.33], [1.53, 3.78, 4.95], [10.64, 8.24, 4.78], [0.54, 5.73, 3.36], [9.48, 5.48, 1.46], [7.16, 8.35, 0.08], [10.08, 3.86, 8.18], [1.23, 6.22, 5.78], [3.84, 4.03, 1.47], [7.88, 5.11, 10.01], [9.47, 10.03, 3.21], [0.53, 3.46, 2.1], [2.34, 8.45, 5.13], [0.62, 10.8, 4.75], [1.64, 1.45, 9.85], [3.52, 4.43, 7.17], [4.93, 9.84, 7.38], [9.97, 4.65, 5.51], [5.55, 4.51, 8.97], [1.63, 0.49, 7.33], [7.2, 0.83, 7.11], [9.02, 10.13, 0.68], [0.25, 0.88, 1.51], [3.7, 10.59, 9.58], [3.29, 6.68, 0.93], [3.96, 5.88, 3.32], [0.95, 9.01, 1.69], [2.76, 8.8, 7.93], [8.0, 10.24, 9.1], [5.43, 2.78, 4.96], [5.92, 0.89, 9.57], [10.34, 1.27, 8.42], [3.3, 9.93, 2.33], [9.71, 6.28, 7.68], [3.97, 2.44, 8.78], [3.14, 1.62, 5.52], [1.47, 7.2, 9.55]], "Si": [[8.37, 9.19, 10.36], [6.85, 6.09, 6.59], [2.27, 6.13, 10.52], [4.37, 1.24, 9.8], [4.4, 1.61, 4.52], [4.79, 9.91, 2.98], [7.3, 0.86, 8.73], [4.0, 4.1, 8.64], [4.19, 9.27, 8.67], [0.58, 5.06, 4.86], [9.68, 2.56, 9.21], [1.31, 8.58, 8.67], [0.13, 5.08, 1.89], [10.26, 2.35, 1.45], [4.54, 2.49, 1.67], [8.27, 0.65, 5.88], [4.25, 5.57, 1.76], [10.16, 9.84, 4.69], [1.0, 7.83, 5.78], [9.37, 4.85, 7.06], [0.89, 0.5, 8.78]], "Y": [[3.19, 10.27, 6.14], [0.71, 1.81, 5.82], [2.5, 7.98, 2.9], [7.73, 0.56, 2.36], [1.91, 3.26, 0.1], [2.17, 10.66, 0.53], [6.11, 6.74, 10.04], [9.94, 5.97, 10.02], [7.67, 4.17, 1.36], [8.72, 8.28, 7.34], [6.33, 6.72, 3.81], [3.82, 4.38, 5.18], [7.71, 3.22, 4.67]]}}, "density": {"method": "The volume that VASP's r²SCAN+rVV10 gave after the learned potential's quench.", "known_error": "It was 4% from the measured density (root mean square) in 45 oxide glasses and dense films.", "g_per_cm3": 3.56}, "thermal_conductivity": {"method": "Calculated by the harmonic theory of Allen and Feldman, in r²SCAN+rVV10 without spin, by our plane-wave PAW DFT code. That relaxed the cell's atoms again at its volume, to 0.003 eV/Å, and found its force constants by perturbation theory, at 500 eV and Γ. They were interpolated to 4×4×4 wavevectors, with the long-ranged forces of the Born charges. A mode's diffusivity sums its couplings to the others by the heat flux, and we gave that sum's delta function a Gaussian's standard deviation of 1.4 meV, which is four spacings of the lower half of the modes. The modes have Bose–Einstein statistics, and the structure is frozen at every temperature. Anharmonicity, the long free paths of sound waves, any electrons' heat and a film's interfaces are left out.", "known_error": "It usually reads low, and it failed its check on films. For about 55 bulk oxide glasses at room temperature, it gave a median 0.8 of the measured value, and 0.65 to 1.1 for eight in ten. About a quarter of those were measured as diffusivities, which we multiplied by our own heat capacities. For 19 oxide and nitride films the median was 0.8 too, but that range was 0.5 to 1.6, and it predicted the changes between one laboratory's films no better than assuming none. In–Zn and In–Ga–Zn oxides read 0.45 to 0.75, and no oxide of Hf or Zr could be checked. Other temperatures are nearly unchecked, and the cold values can be much lower still, as Si₃N₄'s was at 100 K.", "at_300_k_w_per_m_k": 0.774, "along_x_y_and_z_at_300_k_w_per_m_k": [0.723, 0.779, 0.82], "by_temperature_w_per_m_k": {"100 K": 0.39, "150 K": 0.538, "200 K": 0.643, "250 K": 0.718, "300 K": 0.774, "400 K": 0.849, "500 K": 0.895, "600 K": 0.924}}, "dielectric_response": {"method": "Perturbation theory in r²SCAN+rVV10 by our DFT code, on a shifted 2×2×2 mesh, with the ions' part from the harmonic modes at Γ. One soft mode can dominate that part in a cell.", "known_error": "These weren't themselves checked against measurements. In 356 oxide cells both constants were a median 2% above those of a method in VASP, whose static constant erred by about 25% against measured oxides. That one was 1.6 to 1.8 times too high for five of nine films with much La or Zr, and only 0.4 to 0.6 of the four highest measured constants, those of Nb₂O₅, SrTa₂O₆, LaLuO₃ and a bismuth borate.", "electronic_dielectric_constant": 3.08, "static_dielectric_constant": 9.31, "mean_born_charges_e": {"Al": 2.66, "N": -2.25, "O": -1.95, "Si": 3.2, "Y": 3.62}}, "run_times": ["r²SCAN+rVV10 relaxation, perturbation theory with a field and Allen–Feldman sums in our DFT code (96 atoms): 380 s on 16 vCPUs (AMD EPYC)."]}